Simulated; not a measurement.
{"series": "Ions by the loss of iPr-amd from MMe2(iPr-amd), in the gas", "what_changes": "the central atom, M", "about": "These values are gathered from the members' own records, and the series may have further members that aren't given here. A pair of members is compared in the methods that have both. The methods disagree on it if two put it in opposite orders, each by more than any stated margin, and it's otherwise too close to tell if one is within that margin. Signs are counted likewise. A percentage is null where the mean size is within the margin. Agreement between methods doesn't show that they're right.", "quantities": [{"quantity": "the threshold at 0 K of dissociative attachment, with the electron on what is lost, in eV", "methods_and_checks": ["A threshold is the least energy that an electron has to bring for the parts at rest, with no barrier or resonance calculated, and a negative one means that the step gives out energy. Single points in PySCF, in a triple-zeta basis with diffuse functions (quadruple zeta for CCSD(T)), on ωB97X-D3(BJ) structures, with a shared spin–orbit shift and, unless the value is vertical, zero-point energy. A member may never have been made. Each ion has the lowest form that any start reached. Other isomers weren't searched for, and may lie lower. Thresholds of attachment aren't checked against measurements."], "members": [{"member": "e⁻ + AlMe2(iPr-amd) → AlMe2 + iPr-amd⁻", "ωB97M-V": 3.43, "PBE0-D3(BJ)": 3.29, "r²SCAN-D4": 3.2, "B2GP-PLYP-D3(BJ)": 3.37}, {"member": "e⁻ + GaMe2(iPr-amd) → GaMe2 + iPr-amd⁻", "ωB97M-V": 2.38, "PBE0-D3(BJ)": 2.39, "r²SCAN-D4": 2.3, "B2GP-PLYP-D3(BJ)": 2.51}, {"member": "e⁻ + InMe2(iPr-amd) → InMe2 + iPr-amd⁻", "ωB97M-V": 1.87, "PBE0-D3(BJ)": 1.83, "r²SCAN-D4": 1.72, "B2GP-PLYP-D3(BJ)": 1.94}], "agreement": {"margin": 0.05, "all methods": {"on_each_member's_sign": {"agree": 3, "disagree": 0}, "on_each_pair's_order": {"agree": 3, "disagree": 0}}, "PBE0-D3(BJ) against ωB97M-V": {"on_each_member's_sign": {"agree": 3, "disagree": 0}, "on_each_pair's_order": {"agree": 3, "disagree": 0}, "mean_difference": -0.0567, "mean_absolute_difference_as_percent_of_the_mean_size": 2.5, "mean_absolute_difference_in_changes_between_members_as_percent_of_their_mean_size": 9.6}, "r²SCAN-D4 against ωB97M-V": {"on_each_member's_sign": {"agree": 3, "disagree": 0}, "on_each_pair's_order": {"agree": 3, "disagree": 0}, "mean_difference": -0.153, "mean_absolute_difference_as_percent_of_the_mean_size": 6.0, "mean_absolute_difference_in_changes_between_members_as_percent_of_their_mean_size": 9.6}, "B2GP-PLYP-D3(BJ) against ωB97M-V": {"on_each_member's_sign": {"agree": 3, "disagree": 0}, "on_each_pair's_order": {"agree": 3, "disagree": 0}, "mean_difference": 0.0467, "mean_absolute_difference_as_percent_of_the_mean_size": 3.4, "mean_absolute_difference_in_changes_between_members_as_percent_of_their_mean_size": 12.2}}}, {"quantity": "the threshold at 0 K of dissociative ionisation, in eV", "methods_and_checks": ["A threshold is the least energy that an electron has to bring for the parts at rest, with no barrier or resonance calculated, and a negative one means that the step gives out energy. Single points in PySCF, in a triple-zeta basis with diffuse functions (quadruple zeta for CCSD(T)), on ωB97X-D3(BJ) structures, with a shared spin–orbit shift and, unless the value is vertical, zero-point energy. A member may never have been made. Each ion has the lowest form that any start reached. Other isomers weren't searched for, and may lie lower. The check that follows covers only the members that are marked as within it. On 16 measured thresholds of dissociative ionisation (of halomethanes, three hydrides and three carbonyls), ωB97M-V is off by a mean of 0.25 eV (2.1%), which passes the limit of 3% that was set beforehand, as do its trends."], "members": [{"member": "e⁻ + AlMe2(iPr-amd) → AlMe2⁺ + iPr-amd + 2 e⁻", "ωB97M-V": 11.32, "PBE0-D3(BJ)": 11.27, "r²SCAN-D4": 11.25, "B2GP-PLYP-D3(BJ)": 11.46}, {"member": "e⁻ + GaMe2(iPr-amd) → GaMe2⁺ + iPr-amd + 2 e⁻", "ωB97M-V": 10.16, "PBE0-D3(BJ)": 10.08, "r²SCAN-D4": 10.09, "B2GP-PLYP-D3(BJ)": 10.37}, {"member": "e⁻ + InMe2(iPr-amd) → InMe2⁺ + iPr-amd + 2 e⁻", "ωB97M-V": 9.59, "PBE0-D3(BJ)": 9.42, "r²SCAN-D4": 9.41, "B2GP-PLYP-D3(BJ)": 9.71}], "agreement": {"margin": 0.05, "all methods": {"on_each_member's_sign": {"agree": 3, "disagree": 0}, "on_each_pair's_order": {"agree": 3, "disagree": 0}}, "PBE0-D3(BJ) against ωB97M-V": {"on_each_member's_sign": {"agree": 3, "disagree": 0}, "on_each_pair's_order": {"agree": 3, "disagree": 0}, "mean_difference": -0.1, "mean_absolute_difference_as_percent_of_the_mean_size": 1.0, "mean_absolute_difference_in_changes_between_members_as_percent_of_their_mean_size": 6.9}, "r²SCAN-D4 against ωB97M-V": {"on_each_member's_sign": {"agree": 3, "disagree": 0}, "on_each_pair's_order": {"agree": 3, "disagree": 0}, "mean_difference": -0.107, "mean_absolute_difference_as_percent_of_the_mean_size": 1.0, "mean_absolute_difference_in_changes_between_members_as_percent_of_their_mean_size": 6.4}, "B2GP-PLYP-D3(BJ) against ωB97M-V": {"on_each_member's_sign": {"agree": 3, "disagree": 0}, "on_each_pair's_order": {"agree": 3, "disagree": 0}, "mean_difference": 0.157, "mean_absolute_difference_as_percent_of_the_mean_size": 1.5, "mean_absolute_difference_in_changes_between_members_as_percent_of_their_mean_size": 5.2}}}, {"quantity": "the threshold at 0 K of dissociative attachment, with the electron on what remains, in eV", "methods_and_checks": ["A threshold is the least energy that an electron has to bring for the parts at rest, with no barrier or resonance calculated, and a negative one means that the step gives out energy. Single points in PySCF, in a triple-zeta basis with diffuse functions (quadruple zeta for CCSD(T)), on ωB97X-D3(BJ) structures, with a shared spin–orbit shift and, unless the value is vertical, zero-point energy. A member may never have been made. Each ion has the lowest form that any start reached. Other isomers weren't searched for, and may lie lower. Thresholds of attachment aren't checked against measurements."], "members": [{"member": "e⁻ + AlMe2(iPr-amd) → AlMe2⁻ + iPr-amd", "ωB97M-V": 4.4, "PBE0-D3(BJ)": 4.3, "r²SCAN-D4": 4.27, "B2GP-PLYP-D3(BJ)": 4.55}, {"member": "e⁻ + GaMe2(iPr-amd) → GaMe2⁻ + iPr-amd", "ωB97M-V": 3.3, "PBE0-D3(BJ)": 3.28, "r²SCAN-D4": 3.2, "B2GP-PLYP-D3(BJ)": 3.56}, {"member": "e⁻ + InMe2(iPr-amd) → InMe2⁻ + iPr-amd", "ωB97M-V": 2.54, "PBE0-D3(BJ)": 2.45, "r²SCAN-D4": 2.34, "B2GP-PLYP-D3(BJ)": 2.7}], "agreement": {"margin": 0.05, "all methods": {"on_each_member's_sign": {"agree": 3, "disagree": 0}, "on_each_pair's_order": {"agree": 3, "disagree": 0}}, "PBE0-D3(BJ) against ωB97M-V": {"on_each_member's_sign": {"agree": 3, "disagree": 0}, "on_each_pair's_order": {"agree": 3, "disagree": 0}, "mean_difference": -0.07, "mean_absolute_difference_as_percent_of_the_mean_size": 2.1, "mean_absolute_difference_in_changes_between_members_as_percent_of_their_mean_size": 4.3}, "r²SCAN-D4 against ωB97M-V": {"on_each_member's_sign": {"agree": 3, "disagree": 0}, "on_each_pair's_order": {"agree": 3, "disagree": 0}, "mean_difference": -0.143, "mean_absolute_difference_as_percent_of_the_mean_size": 4.2, "mean_absolute_difference_in_changes_between_members_as_percent_of_their_mean_size": 5.4}, "B2GP-PLYP-D3(BJ) against ωB97M-V": {"on_each_member's_sign": {"agree": 3, "disagree": 0}, "on_each_pair's_order": {"agree": 3, "disagree": 0}, "mean_difference": 0.19, "mean_absolute_difference_as_percent_of_the_mean_size": 5.6, "mean_absolute_difference_in_changes_between_members_as_percent_of_their_mean_size": 5.9}}}]}